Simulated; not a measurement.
{"formula": "La2MgIrO6", "space_group": "R-3", "property": "optical response and colour of a metal", "method": {"name": "r²SCAN", "program": "dft", "known_error": "In our tests on 21 metals, its reflectance near 633 nm missed the measured one by 4 percentage points in the median, but by 19 to 28 in copper, TiN and AuAl₂, and in an earlier test by 38 in VN."}, "notes": ["The spectrum is that of independent particles, without local fields or spin–orbit coupling. The free electrons' damping isn't calculated, but taken as 0.1 eV. The transitions between bands are smeared by 0.1 eV, and their lifetimes, which would smooth peaks and dips, are left out.", "A reflectance is a flat surface's at normal incidence, and the colour is that of its mirror reflection in daylight. They and ε are means over polarisations. The film is free-standing and has that mean ε, and the sunlight is AM1.5G. The sphere is far smaller than the wavelength, and a value for a range is a mean over photon energy.", "The remaining notes are on the crystal's structure and ground state.", "Without a U, r²SCAN can turn an insulating oxide or halide with moments into a metal.", "The magnetic orders were compared without spin–orbit coupling, which is strong on Ir, and can change which is lowest.", "r²SCAN can give a metal moments that are too large, or that the real one lacks, and can choose the wrong order."], "caution": "Some of these results are doubtful; see the notes after them.", "structure": {"cell": {"a": 5.669, "c": 13.288}, "sites": [["La", "6c", 0, 0, 0.2511], ["Mg", "3a", 0, 0, 0], ["Ir", "3b", 0, 0, 0.5], ["O", "18f", 0.0019, 0.4247, 0.2489]], "relaxed_in": "r²SCAN", "starting_structure": "a calculated one from the Alexandria database"}, "values": {"unscreened_plasma_energy_of_free_electrons_eV": null, "polarisation_of_plasmon_and_onset": "none, as they are those of the mean ε", "lowest_plasmon_eV": null, "interband_onset_eV": null, "reflectance_percent": {"450 nm": 19, "550 nm": 19, "633 nm": 17, "650 nm": 16}, "permittivity_at_633_nm": {"ε1": 5.7, "ε2": 0.01}, "interband_ε2": {"0.5 eV": 10, "0.75 eV": 2.4, "1 eV": 0.29, "1.25 eV": 0.01, "1.5 eV": 0.0, "2 eV": 0.02, "3 eV": 1.5, "5 eV": 0.46}, "colour_CIELAB": {"L*": 50, "a*": -3, "b*": -1, "C*": 3}, "sunlight_absorbed_by_an_opaque_piece_percent": 84, "daylight_through_a_10_nm_film_percent": 89, "width_of_hyperbolic_range_eV": null, "absorption_of_a_small_sphere_in_water_um2_per_um3": {"400 to 700 nm": 2.3, "700 to 1350 nm": 0.23}, "mean_interband_ε2_from_800_to_2500_nm": 1.8}, "ground_state": {"method": "r²SCAN", "program": "dft", "energy_above_hull_meV_per_atom": 7, "magnetic_order": "ferromagnetic", "kind_of_order_is_decided_in_this_method": false}, "notes_on_the_results": {"notes": ["In this method it is a semimetal, whose few free carriers depend on how the Fermi level is smeared. Their plasma energy comes out about 0.5 eV (0.4 across c and 0.5 along c), which is too rough to count as a value, and the plasmon gets none either.", "Up to 8 eV, the mean ε₂ of the transitions between bands has local peaks of 11 at 0.4 eV, 2.5 at 4.0 eV and 6.8 at 6.2 eV. It is already over 1 at 0.3 eV, the lowest energy that is looked at, so no onset is given. But it falls under 1 higher up. Counting only energies below 5 eV, it stays there longest from 0.87 eV, and that stretch ends at 2.46 eV.", "At 633 nm, depending on the polarisation, it reflects 17% across c and 16% along c, a contrast of 2 points by the unrounded values.", "Between 0.5 and 5 eV, a small sphere of it in water absorbs with its most prominent peak at 4.14 eV, where its cross-section for each volume is 13 μm² per μm³ and ε is 4.4 + 2.7i for the polarisation that absorbs most. The sphere's plasmon needs ε₁ near −3.5 and a small ε₂.", "From 0.56 eV to 0.78 eV, ε₁ is negative for one polarisation and positive for another. But to count as hyperbolic it has to be larger in size than ε₂ in both, and no such range is 0.05 eV wide. Within that stretch it comes nearest at 0.68 eV, where ε is 0.26 + 4.0i across c and −0.62 + 4.6i along c.", "These are the figures of the magnetic order that is given, and can change much with that order. The plasma energy and colour can be far off if the moments are false. Its magnetic order, with its orbitals, has less symmetry than the structure, and so adds to any difference between polarisations. Domains, or warmth, would average that part out. r²SCAN misplaces the f levels of La, so the transitions from or to them are unreliable.", "The order of its spins splits polarisations that the structure makes alike, so its contrast between polarisations and any hyperbolic range may owe something to that order, and aren't given as values.", "The remaining notes are on the crystal's structure and ground state.", "The crystal lies 7 meV per atom above another structure of this formula, one from the Materials Project in space group P2_1/c.", "The magnetic order is undecided, since the lowest states are too close to rank with confidence.", "A distortion to a lower symmetry strains the crystal by up to 1.0% and shifts atoms by up to 0.05 Å, which is averaged out in the structure that is given."]}, "run_times": {"this_property": ["r²SCAN single point with independent-particle optics (10 atoms, 9×9×9 k-mesh, 112 bands, k·p interpolation between the k-points, spin-polarised): 2.0 min on 16 vCPUs (AMD EPYC)."]}}